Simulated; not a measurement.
{"property": "XPS core-level shifts at a defect", "host": "bixbyite In₂O₃", "formula": "In2O3", "space_group": "Ia-3", "defect": "Zr on a site of In next to an interstitial F", "symbol": "Zr_In–F_i(0)", "charge": 0, "series": ["Core-level shifts of F in bixbyite In₂O₃", "Core-level shifts of Zr in bixbyite In₂O₃", "Core-level shifts of the host's atoms around a guest on a site of In next to an interstitial F in bixbyite In₂O₃"], "method": "Every value is calculated by DFT, and not measured, in the plane-wave PAW program VASP 6.6.1. The cell has 160 sites, on a lattice from r²SCAN in our DFT code, with one mean-value k-point, a cutoff of 410 eV and the PAW files F, In_d, O and Zr_sv. The start is the lowest state of this charge in an earlier search of many sites, shapes and spins, in r²SCAN and HSE06. Its relaxation is in the meta-GGA r²SCAN, as a closed shell. That state's bonds, charges and core levels are used to choose at most three atoms, within 5.5 Å of the defect. On that structure, r²SCAN, the screened hybrid HSE06 and the GGA PBEsol give each one's binding energy as the difference of two total energies (ΔSCF), without and with a whole core hole. Its electron leaves the cell, the valence electrons relax, and the atoms and the other core electrons are held. The hole has no spin, and there is no spin–orbit coupling. Such an energy holds a constant of the PAW file, so only its shift is given, from a reference in the same supercell. Our own code aligns each cell with the perfect one by its far atoms' core levels, and takes out the potential of a charged defect's images, as Kumagai and Oba's point charges (Phys. Rev. B 89, 195205) in the crystal's calculated static permittivity. Bader charges are from critic2, with the smooth valence density summed in the whole density's basins, so they can differ from all-electron ones. The warm-ups start from neutral atoms' density, which in a charged cell draws a harmless warning from VASP's mixer (BRMIX).", "definitions": "A positive shift is to a higher binding energy. It's that between two peaks of one sample, with one Fermi level, in the limit of few defects. A defect that moves the Fermi level also moves all the peaks together, which isn't counted. A charged defect's own potential is counted, with no screening by free carriers or by a nearby defect of the other sign. The initial-state part is from the Kohn–Sham core level in the ground state, and the screening part is the rest, which is negative where the electrons screen the hole better than at the reference. The final state is the one that an SCF with a closed shell reached, and there are no satellites, widths or intensities. Few atoms lie beside a dilute defect, so a shift doesn't show that its peak could be seen. A small v is a vacancy.", "lab_check": "This method missed its lab check, whose mark was a mean miss of 25%. On 36 shifts of a host's atom with one or two known bonds changed, r²SCAN's mean miss was 0.63 eV, or 56% of the measured shifts' mean size (59% in HSE06 and 52% in PBEsol). Of the 34 that were measured at 0.3 eV or more, it gave 33 the right sign and 1 almost no shift, but it gave the smaller shift of Si–H in silicon the wrong sign. All are lines of O, C, Si, Ge or As, so no metal's line was checked, and none was measured at a lone defect in a bulk crystal. They are of the same bond at a surface, at an interface or in a film, where its strain, screening and charge differ. Our shift was too large in 13 of the 14 where our defect was charged (mostly O–H), and too small in 15 of the 22 where it was neutral. On 6 shifts between two forms of a guest, mostly in heavily doped or implanted samples, r²SCAN's mean miss was 2.55 eV (89%), with every sign right. Most of that miss is from two shifts in SiO₂ between forms of opposite charge, which it made about 2.5 times too large.", "known_error": "In our tests in r²SCAN, a cell about twice as large moved 35 shifts at 16 charged defects by a mean 0.02 eV (1.5% of their mean size) and at most 0.08, and 12 shifts at 6 neutral ones by a mean 0.04 eV (6%) and at most 0.15, at a deep defect in silicon. A cutoff of 600 eV with harder PAW files for the light elements moved 20 shifts by a mean 0.01 eV (0.7%). Like atoms' core levels in the perfect cells differ by up to 0.04 eV, and mostly by under 0.01, so a shift of under 0.1 eV means little. Searching 61 defects again, with three times the random moves, found a lower state at 7 of their 183 stable charges (4%).", "lines": [{"line": "F 1s", "atom": "F1", "which": "the defect's own F", "neighbours_in_r²SCAN": "1 Zr at 2.12 Å, 3 In at 2.21 to 2.73 Å and 6 O at 2.36 to 2.68 Å", "Bader_charge_in_r²SCAN_e": -0.79, "against": "the line of F_O(+1) in the same crystal", "shift_eV": {"r²SCAN": -1.26, "HSE06": -1.28, "PBEsol": -1.09}, "agreement_between_methods": "The three methods agree on the sign. They span 0.19 eV, or 16% of their mean size.", "parts_in_r²SCAN_eV": {"initial_state": -1.46, "screening": 0.2}, "alignment_and_images_included_in_r²SCAN_eV": -0.24, "reference_sites_in_r²SCAN": [{"neighbours": "4 In at 2.23 to 2.42 Å and 5 O at 2.75 to 2.84 Å", "Bader_charge_e": -0.81}]}, {"line": "Zr 3d", "atom": "Zr2", "which": "the defect's own Zr", "neighbours_in_r²SCAN": "6 O at 2.07 to 2.21 Å and 1 F at 2.12 Å", "Bader_charge_in_r²SCAN_e": 2.68, "against": "the line of Zr_In(+1) in the same crystal", "shift_eV": {"r²SCAN": -0.31, "HSE06": -0.33, "PBEsol": -0.3}, "agreement_between_methods": "The three methods agree on the sign. They span 0.03 eV, or 10% of their mean size.", "parts_in_r²SCAN_eV": {"initial_state": -0.33, "screening": 0.02}, "alignment_and_images_included_in_r²SCAN_eV": -0.25, "reference_sites_in_r²SCAN": [{"neighbours": "6 O at 2.07 to 2.19 Å", "Bader_charge_e": 2.64}]}, {"line": "O 1s", "atom": "O3", "which": "the O whose bonds the defect changes most, or one of several such, which is on or near a site of its own, 2.1 Å from the nearest part of the defect", "neighbours_in_r²SCAN": "1 Zr at 2.07 Å, 3 In at 2.08 to 2.61 Å and 1 F at 2.39 Å", "Bader_charge_in_r²SCAN_e": -1.29, "against": "the line of O in the perfect crystal", "shift_eV": {"r²SCAN": -0.4, "HSE06": -0.42, "PBEsol": -0.38}, "agreement_between_methods": "The three methods agree on the sign. They span 0.04 eV, or 10% of their mean size.", "parts_in_r²SCAN_eV": {"initial_state": -0.54, "screening": 0.14}, "alignment_and_images_included_in_r²SCAN_eV": 0.05, "reference_sites_in_r²SCAN": [{"neighbours": "4 In at 2.13 to 2.23 Å", "Bader_charge_e": -1.29}]}], "structure_in_r²SCAN": {"shape": "One F lies between the sites, with 1 Zr at 2.12 Å, 3 In at 2.21 to 2.73 Å and 6 O at 2.36 to 2.68 Å. One Zr lies on a 6-fold site of In, with 6 O at 2.07 to 2.21 Å and 1 F at 2.12 Å. Those two atoms are 2.12 Å apart. The site of In that holds Zr is of kind 2 of 2, which has 6 O at 2.13 to 2.23 Å in the perfect crystal.", "largest_force_eV_per_Å": 0.04, "triplet_above_the_closed_shell_at_this_structure_and_k_point_eV": 2.38, "nearest_and_most_shifted_atoms": {"columns": "atom, x, y and z (Å from the defect's middle), Bader charge (e), and initial-state shift (eV; F 1s, In 3d, O 1s and Zr 3d) from its own site in the perfect crystal, or for one of the defect's own atoms from its reference", "rows": ["F1 -0.744 -0.404 0.639 -0.79 -1.46", "Zr2 0.744 0.404 -0.639 +2.68 -0.33", "O3 0.125 1.819 0.740 -1.29 -0.54", "O4 1.826 -0.598 0.851 -1.31 +0.00", "O5 -0.463 -1.141 -1.590 -1.29 -0.20", "O6 -0.606 1.612 -1.875 -1.33 +0.00", "O7 2.109 1.959 -1.399 -1.31 +0.02", "In8 -1.743 0.760 2.229 +1.97 +0.03", "O9 2.218 -0.710 -1.852 -1.32 +0.02", "In10 -2.044 -2.016 -0.280 +1.98 +0.06", "O11 -3.031 -0.725 1.354 -1.27 -0.45", "O12 -0.621 -0.739 3.254 -1.27 -0.08", "O13 -0.518 -3.074 0.774 -1.28 -0.06", "In14 0.783 -2.044 2.198 +1.96 +0.15", "O15 -2.839 2.018 0.813 -1.28 +0.11", "O16 -3.249 -0.639 -1.498 -1.28 +0.08", "In17 0.818 3.001 -2.861 +1.93 +0.16", "In18 0.853 3.068 2.234 +1.95 -0.17", "In19 -4.320 -2.102 2.233 +1.94 -0.20", "O20 -5.661 -1.104 0.790 -1.29 -0.15"]}, "references": {"F_O(+1)": "One F lies on a 4-fold site of O, with 4 In at 2.23 to 2.42 Å and 5 O at 2.75 to 2.84 Å.", "Zr_In(+1)": "One Zr lies on a 6-fold site of In, with 6 O at 2.07 to 2.19 Å. The site of In that holds Zr is of kind 2 of 2, which has 6 O at 2.13 to 2.23 Å in the perfect crystal."}, "primitive_cell_Å": ["5.0785 5.0785 5.0785", "5.0785 -5.0785 -5.0785", "-5.0785 5.0785 -5.0785"], "supercell_matrix": [[-1, 1, 0], [-1, -1, -2], [-1, -2, -1]], "nearest_image_Å": 14.4}, "run_times": ["r²SCAN relaxation in VASP, with core levels and a triplet's single point, 3 runs (160 to 161 atoms): 989 to 2,308 s each on 16 vCPUs (AMD EPYC, Intel Xeon).", "r²SCAN relaxation of the perfect cell in VASP, with core levels and Bader charges (160 atoms): 545 s on 16 vCPUs (AMD EPYC).", "r²SCAN single point in VASP, and its Bader charges in critic2, 4 runs (160 to 161 atoms): 414 to 965 s each on 16 vCPUs (AMD EPYC, Intel Xeon).", "r²SCAN single points without a core hole and with each, in VASP, from a semilocal warm-up, 4 runs (160 to 161 atoms): 810 to 2,116 s each on 16 vCPUs (AMD EPYC, Intel Xeon).", "HSE06 single point without a core hole, in VASP, from a semilocal warm-up, 4 runs (160 to 161 atoms): 1,614 to 2,692 s each on 16 vCPUs (AMD EPYC, Intel Xeon).", "HSE06 single point with a core hole, in VASP, from a semilocal warm-up, 6 runs (160 to 161 atoms): 1,637 to 4,071 s each on 16 vCPUs (AMD EPYC, Intel Xeon).", "PBEsol single points without a core hole and with each, in VASP, from a semilocal warm-up, 4 runs (160 to 161 atoms): 446 to 1,140 s each on 16 vCPUs (AMD EPYC, Intel Xeon).", "PBEsol single point without a core hole, in VASP, from a semilocal warm-up (160 atoms): 215 s on 16 vCPUs (AMD EPYC)."]}